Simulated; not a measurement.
{"series": "Responses to fields and strains: HfO2 with 2 Sc on cation sites and 1 anion vacancy, in a cell of 32 formula units, as a (111) film", "what_changes": "the strain", "about": "These values are gathered from the members' own records, and the series may have further members that aren't given here. A pair of members is compared in the methods that have both. The methods disagree on it if two put it in opposite orders, each by more than any stated margin, and it's otherwise too close to tell if one is within that margin. Signs are counted likewise. A percentage is null where the mean size is within the margin. Agreement between methods doesn't show that they're right.", "quantities": [{"quantity": "the polar phase's static permittivity normal to the film", "methods_and_checks": ["DFT, for one domain at 0 K, from structures that the learned potential PET-MAD proposed. Each functional has its own relaxations. Against measurements, the static permittivity of stress-free cells in r²SCAN+rVV10 had errors of −31 to +145% (8 values) in HfO2 and its alloys and −11 to +27% (6 values) in ZrO2 and its alloys."], "members": [{"member": "-3%", "r²SCAN+rVV10": 21.1, "r²SCAN": 21.7, "PBEsol": 22.4, "LDA": 21.3}, {"member": "-2%", "r²SCAN+rVV10": 20.7, "r²SCAN": 21.3, "PBEsol": 22.1, "LDA": 20.9}, {"member": "-1%", "r²SCAN+rVV10": 20.6, "r²SCAN": 21.2, "PBEsol": 21.9, "LDA": 20.8}, {"member": "0%", "r²SCAN+rVV10": 20.6, "r²SCAN": 21.2, "PBEsol": 21.9, "LDA": 20.8}, {"member": "1%", "r²SCAN+rVV10": 20.9, "r²SCAN": 21.5, "PBEsol": 22.2, "LDA": 21.1}, {"member": "2%", "r²SCAN+rVV10": 21.7, "r²SCAN": 22.5, "PBEsol": 23.2, "LDA": 22.1}, {"member": "3%", "r²SCAN+rVV10": 24.3, "r²SCAN": 26.6, "PBEsol": 26.3, "LDA": 24.5}], "agreement": {"margin": 0.2, "all methods": {"on_each_member's_sign": {"agree": 7, "disagree": 0}, "on_each_pair's_order": {"agree": 16, "disagree": 0, "too_close_to_tell": 5}}, "r²SCAN against r²SCAN+rVV10": {"on_each_member's_sign": {"agree": 7, "disagree": 0}, "on_each_pair's_order": {"agree": 16, "disagree": 0, "too_close_to_tell": 5}, "mean_difference": 0.871, "mean_absolute_difference_as_percent_of_the_mean_size": 4.1, "mean_absolute_difference_in_changes_between_members_as_percent_of_their_mean_size": 40.1}, "PBEsol against r²SCAN+rVV10": {"on_each_member's_sign": {"agree": 7, "disagree": 0}, "on_each_pair's_order": {"agree": 16, "disagree": 0, "too_close_to_tell": 5}, "mean_difference": 1.44, "mean_absolute_difference_as_percent_of_the_mean_size": 6.7, "mean_absolute_difference_in_changes_between_members_as_percent_of_their_mean_size": 19.0}, "LDA against r²SCAN+rVV10": {"on_each_member's_sign": {"agree": 7, "disagree": 0}, "on_each_pair's_order": {"agree": 16, "disagree": 0, "too_close_to_tell": 5}, "mean_difference": 0.229, "mean_absolute_difference_as_percent_of_the_mean_size": 1.1, "mean_absolute_difference_in_changes_between_members_as_percent_of_their_mean_size": 4.4}}}, {"quantity": "the polar phase's e33, in C/m²", "methods_and_checks": ["DFT, for one domain at 0 K, from structures that the learned potential PET-MAD proposed. Each functional has its own relaxations. Signs are for an axis along the polarisation, as counted from the fluorite structure. This quantity wasn't checked against measurements in HfO2 or ZrO2."], "members": [{"member": "-3%", "r²SCAN+rVV10": -1.83, "r²SCAN": -1.58, "PBEsol": -1.75, "LDA": -2.02}, {"member": "-2%", "r²SCAN+rVV10": -1.52, "r²SCAN": -1.32, "PBEsol": -1.45, "LDA": -1.66}, {"member": "-1%", "r²SCAN+rVV10": -1.31, "r²SCAN": -1.16, "PBEsol": -1.26, "LDA": -1.42}, {"member": "0%", "r²SCAN+rVV10": -1.18, "r²SCAN": -1.07, "PBEsol": -1.13, "LDA": -1.26}, {"member": "1%", "r²SCAN+rVV10": -1.14, "r²SCAN": -1.09, "PBEsol": -1.09, "LDA": -1.16}, {"member": "2%", "r²SCAN+rVV10": -1.24, "r²SCAN": -1.35, "PBEsol": -1.21, "LDA": -1.17}, {"member": "3%", "r²SCAN+rVV10": -1.87, "r²SCAN": -3.15, "PBEsol": -1.95, "LDA": -1.46}], "agreement": {"margin": 0.015, "all methods": {"on_each_member's_sign": {"agree": 7, "disagree": 0}, "on_each_pair's_order": {"agree": 14, "disagree": 6, "too_close_to_tell": 1}}, "r²SCAN against r²SCAN+rVV10": {"on_each_member's_sign": {"agree": 7, "disagree": 0}, "on_each_pair's_order": {"agree": 18, "disagree": 3}, "mean_difference": -0.09, "mean_absolute_difference_as_percent_of_the_mean_size": 21.3, "mean_absolute_difference_in_changes_between_members_as_percent_of_their_mean_size": 140.8}, "PBEsol against r²SCAN+rVV10": {"on_each_member's_sign": {"agree": 7, "disagree": 0}, "on_each_pair's_order": {"agree": 21, "disagree": 0}, "mean_difference": 0.0357, "mean_absolute_difference_as_percent_of_the_mean_size": 4.1, "mean_absolute_difference_in_changes_between_members_as_percent_of_their_mean_size": 14.9}, "LDA against r²SCAN+rVV10": {"on_each_member's_sign": {"agree": 7, "disagree": 0}, "on_each_pair's_order": {"agree": 17, "disagree": 3, "too_close_to_tell": 1}, "mean_difference": -0.00857, "mean_absolute_difference_as_percent_of_the_mean_size": 10.1, "mean_absolute_difference_in_changes_between_members_as_percent_of_their_mean_size": 61.3}}}, {"quantity": "the polar phase's d33 with its plane clamped, in pm/V", "methods_and_checks": ["DFT, for one domain at 0 K, from structures that the learned potential PET-MAD proposed. Each functional has its own relaxations. Signs are for an axis along the polarisation, as counted from the fluorite structure. This quantity wasn't checked against measurements in HfO2 or ZrO2."], "members": [{"member": "-3%", "r²SCAN+rVV10": -2.91, "r²SCAN": -3.09, "PBEsol": -2.94, "LDA": -2.62}, {"member": "-2%", "r²SCAN+rVV10": -2.28, "r²SCAN": -2.42, "PBEsol": -2.28, "LDA": -2.01}, {"member": "-1%", "r²SCAN+rVV10": -1.8, "r²SCAN": -1.93, "PBEsol": -1.77, "LDA": -1.53}, {"member": "0%", "r²SCAN+rVV10": -1.35, "r²SCAN": -1.47, "PBEsol": -1.29, "LDA": -1.05}, {"member": "1%", "r²SCAN+rVV10": -0.81, "r²SCAN": -0.94, "PBEsol": -0.69, "LDA": -0.45}, {"member": "2%", "r²SCAN+rVV10": 0.06, "r²SCAN": -0.07, "PBEsol": 0.3, "LDA": 0.59}, {"member": "3%", "r²SCAN+rVV10": 1.66, "r²SCAN": 1.11, "PBEsol": 2.09, "LDA": 2.46}], "agreement": {"margin": 0.05, "all methods": {"on_each_member's_sign": {"agree": 6, "disagree": 1}, "on_each_pair's_order": {"agree": 21, "disagree": 0}}, "r²SCAN against r²SCAN+rVV10": {"on_each_member's_sign": {"agree": 6, "disagree": 1}, "on_each_pair's_order": {"agree": 21, "disagree": 0}, "mean_difference": -0.197, "mean_absolute_difference_as_percent_of_the_mean_size": 12.7, "mean_absolute_difference_in_changes_between_members_as_percent_of_their_mean_size": 7.2}, "PBEsol against r²SCAN+rVV10": {"on_each_member's_sign": {"agree": 7, "disagree": 0}, "on_each_pair's_order": {"agree": 21, "disagree": 0}, "mean_difference": 0.121, "mean_absolute_difference_as_percent_of_the_mean_size": 8.4, "mean_absolute_difference_in_changes_between_members_as_percent_of_their_mean_size": 10.1}, "LDA against r²SCAN+rVV10": {"on_each_member's_sign": {"agree": 7, "disagree": 0}, "on_each_pair's_order": {"agree": 21, "disagree": 0}, "mean_difference": 0.403, "mean_absolute_difference_as_percent_of_the_mean_size": 25.9, "mean_absolute_difference_in_changes_between_members_as_percent_of_their_mean_size": 11.2}}}, {"quantity": "the tetragonal phase's static permittivity normal to the film, with its fourfold axis at about 55° to the film's normal", "methods_and_checks": ["DFT, for one domain at 0 K, from structures that the learned potential PET-MAD proposed. Each functional has its own relaxations. Against measurements, the static permittivity of stress-free cells in r²SCAN+rVV10 had errors of −31 to +145% (8 values) in HfO2 and its alloys and −11 to +27% (6 values) in ZrO2 and its alloys."], "members": [{"member": "-3%", "note": "In every method the tetragonal cell has distorted with the cell's own period, and only 0% of the Hf and Zr that could have eight bonds keep them. That can halve its permittivity.", "r²SCAN+rVV10": 18.0, "r²SCAN": 17.4, "PBEsol": 18.1, "LDA": 18.7}, {"member": "-2%", "note": "In r²SCAN+rVV10, r²SCAN and PBEsol the tetragonal cell has distorted with the cell's own period, and only 4 to 61% of the Hf and Zr that could have eight bonds keep them. That can halve its permittivity. The other methods are in a less distorted form.", "r²SCAN+rVV10": 35.5, "r²SCAN": 25.4, "PBEsol": 37.7, "LDA": 43.4}, {"member": "-1%", "note": "In every method the tetragonal cell has distorted with the cell's own period, and only 34 to 69% of the Hf and Zr that could have eight bonds keep them. That can halve its permittivity.", "r²SCAN+rVV10": 31.9, "r²SCAN": 31.4, "PBEsol": 33.0, "LDA": 40.3}, {"member": "0%", "note": "In every method the tetragonal cell has distorted with the cell's own period, and only 30% of the Hf and Zr that could have eight bonds keep them. That can halve its permittivity.", "r²SCAN+rVV10": 26.9, "r²SCAN": 28.1, "PBEsol": 27.3, "LDA": 25.7}, {"member": "1%", "note": "In every method the tetragonal cell has distorted with the cell's own period, and only 30 to 50% of the Hf and Zr that could have eight bonds keep them. That can halve its permittivity.", "r²SCAN+rVV10": 30.6, "r²SCAN": 32.0, "PBEsol": 33.6, "LDA": 28.8}, {"member": "2%", "note": "In every method the tetragonal cell has distorted with the cell's own period, and only 30 to 46% of the Hf and Zr that could have eight bonds keep them. That can halve its permittivity.", "r²SCAN+rVV10": 24.6, "r²SCAN": 25.2, "PBEsol": 26.0, "LDA": 27.5}, {"member": "3%", "note": "In every method the tetragonal cell has distorted with the cell's own period, and only 23 to 27% of the Hf and Zr that could have eight bonds keep them. That can halve its permittivity.", "r²SCAN+rVV10": 21.5, "r²SCAN": 22.3, "PBEsol": 22.7, "LDA": 21.7}], "agreement": {"margin": 0.3, "all methods": {"on_each_member's_sign": {"agree": 7, "disagree": 0}, "on_each_pair's_order": {"agree": 15, "disagree": 5, "too_close_to_tell": 1}}, "r²SCAN against r²SCAN+rVV10": {"on_each_member's_sign": {"agree": 7, "disagree": 0}, "on_each_pair's_order": {"agree": 16, "disagree": 4, "too_close_to_tell": 1}, "mean_difference": -1.03, "mean_absolute_difference_as_percent_of_the_mean_size": 8.0, "mean_absolute_difference_in_changes_between_members_as_percent_of_their_mean_size": 49.7}, "PBEsol against r²SCAN+rVV10": {"on_each_member's_sign": {"agree": 7, "disagree": 0}, "on_each_pair's_order": {"agree": 20, "disagree": 1}, "mean_difference": 1.34, "mean_absolute_difference_as_percent_of_the_mean_size": 5.0, "mean_absolute_difference_in_changes_between_members_as_percent_of_their_mean_size": 15.9}, "LDA against r²SCAN+rVV10": {"on_each_member's_sign": {"agree": 7, "disagree": 0}, "on_each_pair's_order": {"agree": 20, "disagree": 1}, "mean_difference": 2.44, "mean_absolute_difference_as_percent_of_the_mean_size": 12.2, "mean_absolute_difference_in_changes_between_members_as_percent_of_their_mean_size": 64.9}}}, {"quantity": "the monoclinic phase's static permittivity normal to the film, with its long axis (when stress-free) at about 55° to the film's normal, its twofold axis at about 55° to the film's normal and the normal within its acute angle", "methods_and_checks": ["DFT, for one domain at 0 K, from structures that the learned potential PET-MAD proposed. Each functional has its own relaxations. Against measurements, the static permittivity of stress-free cells in r²SCAN+rVV10 had errors of −31 to +145% (8 values) in HfO2 and its alloys and −11 to +27% (6 values) in ZrO2 and its alloys."], "members": [{"member": "-3%", "note": "In every method the monoclinic cell lies 38 to 44% of the way from the pure phase to the tetragonal phase, so its permittivity can be far from an undistorted one's.", "r²SCAN+rVV10": 18.5, "r²SCAN": 18.5, "PBEsol": 19.1}, {"member": "-2%", "note": "In every method the monoclinic cell lies 29 to 34% of the way from the pure phase to the tetragonal phase, so its permittivity can be far from an undistorted one's.", "r²SCAN+rVV10": 20.3, "r²SCAN": 20.6, "PBEsol": 21.3, "LDA": 20.6}, {"member": "-1%", "note": "In every method the monoclinic cell lies 26 to 29% of the way from the pure phase to the tetragonal phase, so its permittivity can be far from an undistorted one's.", "r²SCAN+rVV10": 20.4, "r²SCAN": 20.6, "PBEsol": 21.2, "LDA": 20.4}, {"member": "0%", "note": "In r²SCAN+rVV10, PBEsol and LDA the monoclinic cell lies 25 to 28% of the way from the pure phase to the tetragonal phase, so its permittivity can be far from an undistorted one's.", "r²SCAN+rVV10": 20.9, "r²SCAN": 21.1, "PBEsol": 21.5, "LDA": 20.6}], "agreement": {"margin": 0.2, "all methods": {"on_each_member's_sign": {"agree": 4, "disagree": 0}, "on_each_pair's_order": {"agree": 3, "disagree": 0, "too_close_to_tell": 3}}, "r²SCAN against r²SCAN+rVV10": {"on_each_member's_sign": {"agree": 4, "disagree": 0}, "on_each_pair's_order": {"agree": 5, "disagree": 0, "too_close_to_tell": 1}, "mean_difference": 0.175, "mean_absolute_difference_as_percent_of_the_mean_size": 0.9, "mean_absolute_difference_in_changes_between_members_as_percent_of_their_mean_size": 12.3}, "PBEsol against r²SCAN+rVV10": {"on_each_member's_sign": {"agree": 4, "disagree": 0}, "on_each_pair's_order": {"agree": 4, "disagree": 0, "too_close_to_tell": 2}, "mean_difference": 0.75, "mean_absolute_difference_as_percent_of_the_mean_size": 3.7, "mean_absolute_difference_in_changes_between_members_as_percent_of_their_mean_size": 19.2}, "LDA against r²SCAN+rVV10": {"on_each_member's_sign": {"agree": 3, "disagree": 0}, "on_each_pair's_order": {"agree": 0, "disagree": 0, "too_close_to_tell": 3}, "mean_difference": 0.0, "mean_absolute_difference_as_percent_of_the_mean_size": 1.0, "mean_absolute_difference_in_changes_between_members_as_percent_of_their_mean_size": 100.0}}}, {"quantity": "the monoclinic phase's static permittivity normal to the film, with its long axis (when stress-free) at about 55° to the film's normal, its twofold axis at about 55° to the film's normal and the normal within its obtuse angle", "methods_and_checks": ["DFT, for one domain at 0 K, from structures that the learned potential PET-MAD proposed. Each functional has its own relaxations. Against measurements, the static permittivity of stress-free cells in r²SCAN+rVV10 had errors of −31 to +145% (8 values) in HfO2 and its alloys and −11 to +27% (6 values) in ZrO2 and its alloys."], "members": [{"member": "1%", "r²SCAN+rVV10": 19.2, "r²SCAN": 19.5, "PBEsol": 20.0, "LDA": 19.1}, {"member": "2%", "r²SCAN+rVV10": 18.7, "r²SCAN": 19.1, "PBEsol": 19.6, "LDA": 18.7}, {"member": "3%", "r²SCAN+rVV10": 18.4, "r²SCAN": 18.7, "PBEsol": 19.3, "LDA": 18.4}], "agreement": {"margin": 0.2, "all methods": {"on_each_member's_sign": {"agree": 3, "disagree": 0}, "on_each_pair's_order": {"agree": 3, "disagree": 0}}, "r²SCAN against r²SCAN+rVV10": {"on_each_member's_sign": {"agree": 3, "disagree": 0}, "on_each_pair's_order": {"agree": 3, "disagree": 0}, "mean_difference": 0.333, "mean_absolute_difference_as_percent_of_the_mean_size": 1.8, "mean_absolute_difference_in_changes_between_members_as_percent_of_their_mean_size": 12.5}, "PBEsol against r²SCAN+rVV10": {"on_each_member's_sign": {"agree": 3, "disagree": 0}, "on_each_pair's_order": {"agree": 3, "disagree": 0}, "mean_difference": 0.867, "mean_absolute_difference_as_percent_of_the_mean_size": 4.6, "mean_absolute_difference_in_changes_between_members_as_percent_of_their_mean_size": 12.5}, "LDA against r²SCAN+rVV10": {"on_each_member's_sign": {"agree": 3, "disagree": 0}, "on_each_pair's_order": {"agree": 3, "disagree": 0}, "mean_difference": -0.0333, "mean_absolute_difference_as_percent_of_the_mean_size": 0.2, "mean_absolute_difference_in_changes_between_members_as_percent_of_their_mean_size": 12.5}}}]}